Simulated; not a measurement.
{"material": "ZrNi₂Si₂ on 4H-SiC(000-1)", "family": "contacts to silicon carbide", "design": {"semiconductor": "4H-SiC", "face": "(000-1)", "contact": "ZrNi2Si2"}, "name": "ZrNi₂Si₂ on 4H-SiC(000-1)", "semiconductor": "4H-SiC", "semiconductor_face": "(000-1)", "contact": "ZrNi2Si2", "contact_structure": "relaxed from COD 1530965", "contact_space_group": "I4/mmm", "spin": "none, so any magnetic order is left out", "terminating_element": null, "segregated_element": null, "method": "Periodic cells of alternating semiconductor and contact, each with two interfaces and its own orientation of the contact, which takes the strain. The learned potential PET-MAD chose each cell's endings and arrangement. Our DFT code then relaxed all but the semiconductor's middle in r²SCAN (PAW, 480 eV). A barrier joins r²SCAN's Fermi level to the bulk's HSE06 band edges through the electrostatic potential in that middle, with spin–orbit coupling in the valence edge. It is the named face's, and the interface energy is the mean of that face's and the opposite one's. The interface energy is against the bulk semiconductor and the strained contact, whose strain energy is the learned potential's, at the chemical potentials given, which are in the middle of any range that is left free, and against the pure element for any added atoms. That with no reservoir has each cell at the potentials that favour it least, of those that the two crystals allow. A relaxation has settled once its forces are under 0.12 eV/Å and the next step promises under 0.03 eV, or once they are under 0.35 eV/Å and two steps have gained under 0.03 eV.", "check_against_measurements": {"summary": "This method failed its comparison with measurements on such contacts. Against 8 published barriers of cleanly laid or reacted contacts on bare 6H-SiC, it was 0.39 eV off (root mean square), and 0.18 eV too high on average. Seven more, on oxygen-covered 3C-SiC, were 0.71 eV too low. Over all 15, the difference between two contacts was 0.51 eV off, which is worse than the 0.41 eV of predicting none, and had the right sign in only 12 of 23 pairs that differ by 0.2 eV or more. Most compounds, and interface energies, are unchecked. The calculated gaps are 0.11 to 0.14 eV under the measured ones in Hara's thesis (Kyoto University). So these values are this method's, and aren't known to be a real contact's.", "properties": {}}, "notes": ["with one cell, the barrier is that of the arrangement found, and another search could give a different one", "on this polar face the barrier is rough, as the potential's slope in the semiconductor's middle is followed in a straight line to the face", "every interface is clean and at 0 K; the search lets the outer 3 to 4 Å of each crystal mix, which for a reactive metal can take up most or all of the contact, as that may be only 11 Å thick", "the search is short and can miss the lowest arrangement, and the barriers have no image lowering or band bending", "the k-mesh is shifted to leave out the zone's centre, so states at a band's very edge aren't sampled; a negative barrier means that the Fermi level lies in the band, and its size is rough", "VASP supplied the band edges' small steps from the k-mesh to the true extrema, and the spin–orbit shift", "the search could add or remove outer atoms, so the element that meets the contact needn't be the one that usually ends this face"], "electron_barrier_eV": 2.0, "hole_barrier_eV": 1.13, "hse06_band_gap_eV": 3.14, "interface_energy_J_per_m2": 1.44, "interface_energy_with_no_reservoir_J_per_m2": 2.02, "values_are": "means over the cells", "cells_without_a_result": 0, "barrier_standard_error_eV": 0.27, "barrier_standard_error_is": "from the 0.27 eV by which such a contact's cells usually scatter", "chemical_potentials_against_the_elements_eV": {"Si": -0.36, "C": -0.36, "Zr": -1.76, "Ni": -0.88}, "cells": [{"contact_face": "(110)", "contact_strains_percent": [0.4, -4.3], "area_angstrom2": 24.6, "formula": "C27Ni10Si39Zr6", "electron_barrier_eV": 2.0, "hole_barrier_eV": 1.13, "interface_energy_J_per_m2": 1.44, "rough_electron_barrier_at_the_opposite_face_eV": 2.0, "k_mesh": [6, 6, 1], "largest_force_eV_per_angstrom": 0.095, "relaxation_settled": true, "thickest_mixed_layer_angstrom": 0.0, "contact_atoms": 28, "contact_atoms_over_3.6_angstrom_from_the_semiconductors": 22, "structure_from_the_learned_potential": {"lattice_angstrom": [[4.614, 2.664, 0.0], [-4.614, 2.664, 0.0], [-0.746, -0.427, 38.994]], "species": ["Si", "Si", "Zr", "Ni", "Ni", "Zr", "Si", "Si", "Si", "Si", "Si", "C", "C", "C", "Si", "Si", "Si", "C", "C", "C", "Si", "Si", "Si", "C", "C", "C", "Si", "Si", "Si", "C", "C", "C", "Si", "Si", "Si", "C", "C", "C", "Si", "Si", "Si", "C", "C", "C", "Si", "Si", "Si", "C", "C", "C", "Si", "Si", "Si", "C", "C", "C", "Si", "Si", "Si", "C", "C", "C", "Si", "Si", "Zr", "Ni", "Ni", "Zr", "Si", "Si", "Ni", "Ni", "Zr", "Si", "Si", "Ni", "Ni", "Zr", "Si", "Si", "Ni", "Ni"], "cartesian_positions_angstrom": [[-0.989, 1.639, -15.72], [-2.144, 3.637, -15.719], [0.738, 3.967, -15.654], [3.041, 2.64, -14.277], [0.74, 1.299, -14.277], [-1.567, 2.636, -13.255], [1.34, 2.912, -12.787], [0.123, 5.025, -12.783], [-1.531, 2.671, -10.421], [1.526, 2.674, -10.402], [-0.0, 5.317, -10.401], [3.077, 3.548, -9.778], [1.532, 0.896, -9.777], [-0.0, 3.554, -9.742], [3.077, 3.553, -7.883], [-3.076, 3.556, -7.883], [0.001, 3.555, -7.868], [1.541, 4.444, -7.253], [-0.001, 1.776, -7.251], [-1.54, 4.443, -7.251], [0.0, 1.777, -5.356], [1.539, 4.443, -5.357], [-1.539, 4.443, -5.356], [1.538, 0.89, -4.72], [-1.538, 0.89, -4.72], [-0.0, 3.554, -4.723], [1.538, 0.888, -2.832], [-1.538, 0.888, -2.832], [0.0, 3.552, -2.832], [-1.538, 2.664, -2.209], [0.0, 0.0, -2.209], [1.538, 2.664, -2.209], [-1.538, 2.664, -0.315], [0.0, 0.0, -0.315], [1.538, 2.664, -0.315], [1.538, 0.888, 0.315], [-1.538, 0.888, 0.315], [0.0, 3.552, 0.315], [1.538, 0.888, 2.203], [-1.538, 0.888, 2.203], [0.0, 3.552, 2.203], [0.0, 1.776, 2.826], [1.538, 4.44, 2.826], [-1.538, 4.44, 2.826], [-0.0, 1.777, 4.724], [1.538, 4.439, 4.724], [-1.537, 4.439, 4.724], [1.537, 0.888, 5.352], [-1.538, 0.886, 5.353], [0.001, 3.552, 5.356], [3.075, 3.548, 7.246], [1.536, 0.886, 7.246], [0.002, 3.55, 7.251], [-1.539, 2.661, 7.855], [-0.002, 0.001, 7.873], [1.54, 2.658, 7.873], [-1.515, 2.673, 9.751], [-0.001, 5.308, 9.782], [1.524, 2.667, 9.783], [-3.068, 3.541, 10.38], [-1.54, 0.894, 10.382], [-0.0, 3.548, 10.381], [-2.928, 3.273, 12.263], [-1.703, 1.151, 12.265], [-0.009, 3.543, 12.655], [2.301, 2.21, 13.719], [-0.006, 0.88, 13.72], [-2.31, 2.212, 15.169], [0.573, 2.546, 15.173], [-0.583, 4.544, 15.174], [-0.004, 0.88, 16.506], [2.302, 2.211, 16.509], [-0.004, 3.542, 17.879], [-1.74, 1.224, 17.87], [-2.883, 3.2, 17.87], [2.303, 2.21, 19.227], [-0.005, 0.878, 19.229], [-2.312, 2.209, 20.575], [0.566, 2.556, 20.587], [-0.576, 4.53, 20.588], [-0.004, 0.877, 21.94], [2.302, 2.21, 21.942]]}, "structure_relaxed_in_r2scan": {"lattice_angstrom": [[4.614, 2.664, 0.0], [-4.614, 2.664, 0.0], [-0.739, -0.428, 39.007]], "species": ["Si", "Si", "Zr", "Ni", "Ni", "Zr", "Si", "Si", "Si", "Si", "Si", "C", "C", "C", "Si", "Si", "Si", "C", "C", "C", "Si", "Si", "Si", "C", "C", "C", "Si", "Si", "Si", "C", "C", "C", "Si", "Si", "Si", "C", "C", "C", "Si", "Si", "Si", "C", "C", "C", "Si", "Si", "Si", "C", "C", "C", "Si", "Si", "Si", "C", "C", "C", "Si", "Si", "Si", "C", "C", "C", "Si", "Si", "Zr", "Ni", "Ni", "Zr", "Si", "Si", "Ni", "Ni", "Zr", "Si", "Si", "Ni", "Ni", "Zr", "Si", "Si", "Ni", "Ni"], "cartesian_positions_angstrom": [[-0.994, 1.635, -15.714], [-2.157, 3.64, -15.714], [0.73, 3.967, -15.635], [3.026, 2.642, -14.274], [0.729, 1.293, -14.271], [-1.582, 2.635, -13.237], [1.317, 2.914, -12.78], [0.111, 5.007, -12.778], [-1.524, 2.67, -10.455], [1.526, 2.672, -10.373], [0.004, 5.31, -10.373], [3.079, 3.544, -9.78], [1.535, 0.893, -9.779], [0.006, 3.552, -9.735], [3.08, 3.551, -7.878], [-3.074, 3.555, -7.878], [0.003, 3.553, -7.86], [1.545, 4.443, -7.252], [0.002, 1.775, -7.249], [-1.538, 4.441, -7.249], [-0.001, 1.775, -5.353], [1.54, 4.442, -5.354], [-1.54, 4.44, -5.353], [1.537, 0.888, -4.721], [-1.538, 0.888, -4.722], [0.0, 3.552, -4.725], [1.538, 0.888, -2.832], [-1.538, 0.888, -2.832], [0.0, 3.552, -2.832], [-1.538, 2.664, -2.209], [0.0, 0.0, -2.209], [1.538, 2.664, -2.209], [-1.538, 2.664, -0.315], [0.0, 0.0, -0.315], [1.538, 2.664, -0.315], [1.538, 0.888, 0.315], [-1.538, 0.888, 0.315], [0.0, 3.552, 0.315], [1.538, 0.888, 2.203], [-1.538, 0.888, 2.203], [0.0, 3.552, 2.203], [0.0, 1.776, 2.826], [1.538, 4.44, 2.826], [-1.538, 4.44, 2.826], [0.0, 1.775, 4.72], [1.538, 4.44, 4.72], [-1.537, 4.438, 4.72], [1.537, 0.888, 5.352], [-1.539, 0.886, 5.351], [0.002, 3.551, 5.353], [3.075, 3.547, 7.239], [1.535, 0.886, 7.24], [0.001, 3.55, 7.24], [-1.539, 2.661, 7.852], [-0.002, -0.001, 7.872], [1.538, 2.659, 7.872], [-1.518, 2.673, 9.736], [0.001, 5.312, 9.775], [1.527, 2.668, 9.775], [-3.066, 3.543, 10.377], [-1.537, 0.896, 10.377], [-0.002, 3.548, 10.392], [-2.932, 3.292, 12.252], [-1.689, 1.136, 12.252], [-0.006, 3.544, 12.643], [2.302, 2.213, 13.721], [-0.005, 0.88, 13.727], [-2.313, 2.212, 15.161], [0.575, 2.547, 15.173], [-0.586, 4.54, 15.174], [-0.006, 0.879, 16.496], [2.301, 2.211, 16.509], [-0.006, 3.543, 17.896], [-1.735, 1.22, 17.873], [-2.891, 3.203, 17.872], [2.301, 2.211, 19.232], [-0.006, 0.88, 19.243], [-2.314, 2.211, 20.558], [0.569, 2.553, 20.599], [-0.581, 4.532, 20.598], [-0.007, 0.879, 21.955], [2.3, 2.209, 21.963]]}}], "notes_on_the_results": {"notes": ["the search could add or remove atoms at the chemical potentials given, as if from a reservoir, and the interface energy includes what that gained; had the two crystals been their only source, with pure elements left over, the same cells would give 2.02 J/m², or less if those elements reacted in turn"]}, "run_times": ["structure search with the learned potential PET-MAD, 2 runs (82 to 131 atoms): 428 to 898 s each on 16 vCPUs (AMD EPYC).", "r²SCAN relaxation in our DFT code (82 atoms): 97 s on 16 vCPUs (Intel Xeon).", "r²SCAN single point in our DFT code (82 atoms): 280 s on 16 vCPUs (AMD EPYC)."]}